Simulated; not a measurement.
{"formula": "BaLaMgTaO6", "space_group": "F-43m", "property": "band gap", "method": {"name": "HSE06, without phonons or spin–orbit coupling, but for the values that name the coupling", "program": "dft"}, "notes": ["The change that spin–orbit coupling makes to the gap is from HSE06 made self-consistent with it."], "structure": {"cell": {"a": 8.049}, "sites": [["Ba", "4a", 0, 0, 0], ["La", "4b", 0.5, 0.5, 0.5], ["Mg", "4c", 0.25, 0.25, 0.25], ["Ta", "4d", 0.75, 0.75, 0.75], ["O", "24g", 0.5044, 0.25, 0.25]], "relaxed_in": "r²SCAN", "starting_structure": "a calculated one from the Materials Project"}, "values": {"band_gap_eV": 5.1, "gap_type": "direct", "valence_top_at": "Γ", "conduction_bottom_at": "Γ", "least_direct_gap_eV": 5.1, "band_gap_with_spin_orbit_eV": 5.06, "least_direct_gap_with_spin_orbit_eV": 5.06}, "ground_state": {"method": "r²SCAN", "program": "dft", "energy_above_hull_meV_per_atom": 58, "band_gap_eV": 3.69, "band_gap_with_spin_orbit_eV": 3.67, "magnetic_order": "none"}, "notes_on_the_results": {"on_the_method": {"known_error": "In our tests on 35 oxides of early transition metals to which it gave over 4 eV, HSE06's gap was always wider than the measured one, mostly an edge of absorption, by 1.0 eV on average."}}, "run_times": {"this_property": ["HSE06 single point (10 atoms, 4×4×4 k-mesh): 10 s on 16 vCPUs (AMD EPYC).", "HSE06 single point with band energies (10 atoms, 3×3×3 k-mesh, bands at 1 k-point): 10 s on 16 vCPUs (AMD EPYC).", "HSE06+SOC single point with band energies (10 atoms, 3×3×3 k-mesh, bands at 1 k-point): 36 s on 16 vCPUs (AMD EPYC).", "Together these used 15 vCPU-minutes."]}}